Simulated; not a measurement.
{"formula": "C3H5N2O4PZn", "space_group": "P2_1/c", "property": "band gap", "method": {"name": "HSE06, without phonons or spin–orbit coupling, but for the values that name the coupling", "program": "dft", "known_error": "In our tests on crystals other than halides to which it gave 4 to 6 eV, HSE06 missed 14 measured band gaps by 0.4 eV on average, nearly always too narrow, and 28 edges of absorption by as much, either way."}, "notes": ["HSE06's band edges were sought on its k-mesh, at points where the ground state's bands lie at or near their edges, and where its own levels pointed to a narrower gap. So a place that symmetry doesn't fix is usually taken from those bands, and is only rough.", "Coordinates of k are in the reciprocal axes of the conventional cell."], "values": {"band_gap_eV": 5.96, "gap_type": "indirect", "valence_top_at": "zone-boundary point k = (0.5, 0, 0)", "conduction_bottom_at": "Γ", "least_direct_gap_eV": 6.13, "least_direct_gap_at": "near k = (0.45, 0, 0.17)", "band_gap_with_spin_orbit_eV": 5.96}, "structure": {"cell": {"a": 5.069, "b": 7.56, "c": 17.258, "beta": 90.96}, "sites": [["Zn", "4e", 0.1742, 0.1424, 0.42], ["C", "4e", 0.0876, 0.1482, 0.2489], ["C", "4e", 0.2013, 0.2033, 0.182], ["C", "4e", 0.444, 0.2086, 0.7818], ["P", "4e", 0.3259, 0.7394, 0.9868], ["O", "4e", 0.1926, 0.6893, 0.0621], ["O", "4e", 0.2086, 0.5849, 0.4509], ["O", "4e", 0.2804, 0.6035, 0.9226], ["O", "4e", 0.3782, 0.2264, 0.9975], ["N", "4e", 0.241, 0.2043, 0.311], ["N", "4e", 0.4248, 0.2065, 0.7041], ["H", "4e", 0.0903, 0.5727, 0.243], ["H", "4e", 0.1449, 0.1865, 0.122], ["H", "4e", 0.2684, 0.4734, 0.4761], ["H", "4e", 0.3967, 0.6502, 0.6848], ["H", "4e", 0.4441, 0.6544, 0.8347]], "relaxed_in": "r²SCAN+rVV10", "starting_structure": "a measured one from the Crystallography Open Database"}, "ground_state": {"method": "r²SCAN+rVV10", "program": "dft", "energy_above_hull_meV_per_atom": 124, "band_gap_eV": 5.02, "magnetic_order": "none"}, "notes_on_the_results": {"notes": ["Spin–orbit coupling doesn't change the gap in r²SCAN on this structure, and so is taken not to change HSE06's."]}, "run_times": {"this_property": ["HSE06 single point with band energies (64 atoms, 8 k-points, bands at 5 k-points): 29 s on 16 vCPUs (AMD EPYC).", "r²SCAN single point, 2 runs (64 atoms): 9 s (18 k-points) and 20 s (64 k-points) on 16 vCPUs (AMD EPYC).", "r²SCAN single point with band energies, 3 runs (64 atoms, 18 k-points): from 17 s (bands at 22 k-points) to 22 s (bands at 48 k-points) on 16 vCPUs (AMD EPYC), summing to 58 s.", "r²SCAN+SOC single point with band energies (64 atoms, 18 k-points, with a search for the band edges over many further k-points): 44 s on 16 vCPUs (AMD EPYC).", "Together these used 43 vCPU-minutes.", "Of these, the runs added for a study of the band edges with spin–orbit coupling (methods run: r²SCAN, r²SCAN+SOC) used 35 vCPU-minutes.", "A calculation may also rest on runs that weren't added for it."]}}